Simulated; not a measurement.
{"formula": "SiSeS", "space_group": "C2/m", "property": "lattice thermal conductivity", "of": {"temperature_K": 300}, "method": {"name": "the phonons' Boltzmann equation by relaxation times, with three-phonon and isotope scattering, and wave-like tunnelling between branches, on forces from r²SCAN+rVV10", "program": "The DFT code and phono3py 4.13, with our own scripts for the force constants", "known_error": "In our tests near 300 K, some in PBEsol, crystals that were too anharmonic for this method or had imaginary modes came out at 0.3 to 4 times the measured value."}, "notes": ["Se and S are ordered here on sites with like surroundings, over which a real sample may mix them at random. The conductivity is the ordered model's. Scattering by disorder is left out, so the disordered alloy's may be several times lower, above all where it mixes unlike masses.", "Wavevectors q are in the reciprocal axes of the conventional cell.", "The remaining notes are on the crystal's structure and ground state.", "The gap in r²SCAN+rVV10 is typically 20 to 30% too narrow, by our tests."], "caution": "Some of these results are doubtful; see the notes after them.", "structure": {"cell": {"a": 11.296, "b": 5.684, "c": 5.688, "beta": 120.38}, "sites": [["Si", "4g", 0, 0.2439, 0], ["Se", "4i", 0.3734, 0, 0.6543], ["S", "4i", 0.1137, 0, 0.9046]], "relaxed_in": "r²SCAN+rVV10", "starting_structure": "a calculated one from the Open Quantum Materials Database"}, "values": {"conductivity_W_per_m_K": null}, "ground_state": {"method": "r²SCAN+rVV10", "program": "dft", "energy_above_hull_meV_per_atom": 15, "magnetic_order": "none"}, "notes_on_the_results": {"notes": ["The conductivity isn't settled, since the fitted force constants give imaginary phonons, among them one of 5i cm⁻¹ at q = (2/3, 0, −1/3) (in the Brillouin zone of C2/m), moving the atoms mostly along b, with 57% of its kinetic energy on Se, 23% on S and 20% on Si, which may be the fit's error or a real instability.", "With the imaginary modes simply left out, phono3py gives 5.5 W/(m K) at 300 K, as a mean over directions, with principal values from 1.1 to 14. That is by relaxation times and tunnelling, and without four-phonon scattering. It may be far off, and counts as no value. In our test in DFT, five real crystals with modes of up to 110i cm⁻¹ came out at 0.3 to 1.9 times their measured conductivities.", "Its harmonic spectrum, by frozen waves, leaves it unsettled whether any mode is imaginary. The lowest came out at 5i cm⁻¹ at q = (1, 0, 1/2)."]}, "run_times": {"this_property": ["Drawing of randomly displaced supercells: 2 s on 4 vCPUs (AMD EPYC).", "r²SCAN+rVV10 single point, 94 runs: from 6 s to 18 s (both of those: 30 atoms, 9 k-points) on 16 vCPUs, summing to 15 min.", "r²SCAN+rVV10 single point, 154 runs: from 8 s (18 atoms, 12 k-points) to 24 s (24 atoms, 12 k-points) on 4 vCPUs (AMD EPYC), summing to 38 min.", "r²SCAN DFPT permittivity and Born charges with their ground state (6 atoms, 120 k-points, further k-points of its own for the field's response): 9 s on 16 vCPUs (AMD EPYC).", "phono3py, harmonic phonons, after a fit of force constants to given forces (6 atoms, 2,366 q-points): 58 s on 16 vCPUs (AMD EPYC).", "phono3py, phonon Boltzmann transport by relaxation times with three-phonon scattering, after a fit of force constants to given forces (6 atoms, 2,366 q-points): 5.2 min on 16 vCPUs (AMD EPYC).", "Together these used 8.1 vCPU-hours."]}}